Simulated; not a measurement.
{"material": "amorphous SiO₂/largely crystalline HfO₂ with an oxide layer of 75% Sn and 25% Li", "family": "dipole layers between amorphous silica and largely crystalline hafnia", "design": {"dopant": "Sn", "codopant": "Li", "share": 25}, "added_cations_1e14_per_cm2": {"Li": 1.81, "Sn": 5.44}, "method": "Learned potentials made this structure. NEP89 quenched the two films, and PET-MAD relaxed them, and then, with every mass set to 25 u, melted the middle of the stack at 5000 K, held it at 3200 K for 4.5 ps, cooled it to 1400 K in 9 ps and then to 100 K, and relaxed it. r²SCAN at 500 eV (PAW, Γ point, dipole correction) then relaxed it for up to 12 steps, towards 0.12 eV/Å. Atoms tagged 0 stayed where the potentials put them, and those tagged 2 moved as one body. The undoped stacks' and crystalline oxides' values were calculated beforehand in the DFT code, with the same PAW files. A threshold shift is the vacuum step of a blank, which is the same stack with a layer of HfO₂, less this stack's.", "check_against_measurements": "This method missed its check: for six elements, differences between mean shifts were 0.32 V off, where 0.25 was allowed and predicting no change gives 0.44. That supports a large change's direction, and not its size. The other quantities are unchecked. No measured shift was compared for Li. No measured shift was compared for Sn.", "limits": "There is no silicon channel, gate metal or fixed charge, and the layer was put at the interface by hand. The potentials have no explicit long-range electrostatics. PET-MAD's energies favour large dipoles more than r²SCAN's do, so it probably exaggerates differences between layers. The slab's free faces can set its gap. The melt's height is fixed by an assumed volume for each oxide, which the added thickness mostly repeats.", "note": "This is one small glass. Its step scatters from glass to glass by 0.6 to 1.2 V, depending on the layer, so only the mean of many is a prediction. A state's shares are as the DFT code divides it among the atoms, and another division would give other shares.", "zero_of_the_shifts": "The blank only adds HfO₂ to HfO₂, which should shift nothing, yet its vacuum step lies 0.26 ± 0.05 V from that of the stack with no layer, for an unknown cause. So the zero of these shifts is unsure by about that much, and those from the blank were mostly more negative than the measured ones.", "threshold_shift_of_all_cells_V": {"mean": -0.307, "standard_error": 0.076, "cells": 122, "mean_from_the_stack_with_no_layer": -0.059}, "r2SCAN": {"vacuum_step_hafnia_less_silica_eV": 0.17, "slab_gap_eV": 2.61, "highest_filled_state_shares": {"O": 0.95, "Si": 0.0, "Hf": 0.05, "Sn": 0.0, "Li": 0.0}, "lowest_empty_state_shares": {"O": 0.58, "Si": 0.05, "Hf": 0.01, "Sn": 0.35, "Li": 0.0}, "threshold_shift_V": -1.086, "largest_force_left_eV_per_angstrom": 0.061, "dopants": {"Li": {"effective_coordination_number": 3.09, "oxygen_bond_angstrom": 1.994, "share_of_its_oxygens_on_Si": 0.57, "share_of_its_oxygens_on_Hf": 0.43}, "Sn": {"effective_coordination_number": 4.81, "oxygen_bond_angstrom": 2.017, "share_of_its_oxygens_on_Si": 0.27, "share_of_its_oxygens_on_Hf": 0.77}}, "Si_O_Si_bridges": 40, "oxygens_on_one_Si": 16, "O_O_bonds": 0}, "structure_from_the_learned_potentials": {"cell_angstrom": [10.5, 10.5, 30.0], "elements": "O O O O O O O O O O Si O O Si O Si O Si Si Si O O Si O Si Si O O O O O O O O O Si Si Si Si O O O O Si Si Si Si O O O O O O Si O Si Si Si O Si Si O O O Si O O O O O O O O O Hf O O Hf O O O O Hf Hf O Hf Hf O O O O O O O Hf Hf Hf O O O Hf O O O O Hf O O O O O Hf Hf O O O O Hf O O O Hf Hf O O Hf Hf O O O Hf O Hf O O Hf Hf O Hf O Hf O O O O O O O Sn O O Sn O O Li Sn Sn Li O O O Sn Sn O O", "tags": "111111010110011001101100110001111110100000001100101011010100010101000000212212122222111121121111122112211112221212222211212122112222211111212211111111111111111111111", "positions_angstrom": [[1.728, 5.419, 15.594], [3.722, 9.595, 12.938], [9.179, 9.958, 11.068], [1.16, 0.548, 10.629], [0.823, 4.247, 13.484], [5.96, 10.241, 13.893], [4.453, 9.65, 7.244], [10.17, 9.408, 13.446], [8.537, 1.467, 6.796], [8.118, 7.014, 10.868], [3.547, 2.75, 12.999], [7.376, 3.233, 5.483], [0.946, 4.693, 7.484], [3.868, 3.611, 17.431], [5.694, 0.029, 11.087], [6.876, 3.673, 9.406], [5.668, 2.308, 7.008], [5.026, 0.09, 12.618], [1.319, 2.18, 10.808], [7.638, 4.477, 6.524], [7.601, 4.56, 10.503], [6.984, 2.11, 9.964], [7.037, 1.801, 6.268], [3.736, 7.984, 9.303], [5.845, 9.852, 15.471], [10.341, 10.27, 10.023], [4.227, 7.091, 6.896], [0.634, 2.072, 7.076], [2.06, 8.692, 7.378], [3.909, 7.13, 13.992], [4.55, 4.12, 13.137], [3.922, 5.854, 10.759], [1.859, 8.484, 14.744], [10.415, 2.687, 11.452], [6.368, 2.49, 20.228], [10.15, 5.696, 7.508], [7.075, 7.377, 12.038], [1.544, 3.213, 7.814], [5.978, 0.838, 9.655], [6.539, 0.26, 5.891], [0.088, 8.867, 9.21], [5.784, 6.479, 8.873], [7.687, 3.846, 8.022], [4.573, 2.698, 8.134], [3.398, 8.645, 14.262], [4.778, 7.008, 10.008], [0.469, 8.68, 7.628], [9.09, 5.178, 6.383], [5.617, 7.701, 11.253], [5.279, 3.87, 9.048], [4.678, 1.645, 12.725], [10.352, 9.984, 6.852], [2.576, 2.665, 11.701], [8.85, 9.812, 12.661], [9.738, 0.863, 8.983], [10.136, 3.951, 12.51], [5.798, 6.813, 7.266], [8.841, 5.646, 10.448], [4.536, 1.378, 9.089], [9.944, 0.983, 7.382], [3.575, 8.362, 7.714], [4.883, 7.426, 19.568], [6.461, 5.6, 6.437], [8.729, 3.478, 13.162], [6.073, 9.755, 7.107], [4.434, 10.098, 18.552], [9.519, 5.755, 9.001], [6.605, 8.215, 6.955], [3.15, 3.108, 7.473], [6.627, 10.364, 8.523], [1.504, 2.949, 9.401], [10.481, 7.232, 7.111], [4.602, 1.322, 22.7], [4.301, 9.19, 15.559], [1.1, 8.043, 24.09], [1.098, 9.297, 22.506], [9.817, 0.144, 20.876], [6.349, 5.458, 22.989], [6.358, 10.023, 20.763], [1.102, 6.571, 22.702], [6.348, 4.083, 24.46], [8.096, 9.299, 22.507], [9.85, 5.46, 22.99], [4.602, 2.791, 24.091], [2.865, 2.617, 14.396], [1.026, 3.975, 20.395], [8.425, 9.263, 17.047], [7.949, 0.065, 18.581], [8.1, 6.574, 22.699], [6.968, 2.565, 14.969], [0.319, 1.654, 14.453], [1.103, 4.045, 22.51], [8.215, 8.024, 18.745], [9.796, 3.041, 20.012], [9.768, 6.548, 19.287], [1.125, 9.661, 20.389], [4.461, 9.228, 20.371], [2.852, 1.644, 24.517], [2.85, 4.084, 24.468], [10.112, 8.201, 20.328], [0.461, 10.228, 15.099], [9.845, 1.645, 24.517], [2.852, 6.895, 24.517], [2.91, 0.039, 20.935], [2.348, 3.27, 17.106], [6.127, 4.226, 14.808], [2.483, 7.696, 17.487], [6.349, 9.335, 24.465], [8.1, 1.326, 22.691], [4.6, 6.573, 22.698], [2.536, 8.149, 20.293], [9.848, 0.209, 22.99], [4.482, 3.67, 20.342], [6.349, 6.892, 24.516], [9.85, 6.894, 24.516], [4.606, 9.298, 22.505], [4.597, 4.046, 22.508], [2.85, 0.209, 22.99], [1.256, 10.099, 18.512], [6.952, 8.738, 15.874], [1.099, 1.321, 22.706], [3.072, 6.554, 19.257], [4.602, 8.043, 24.089], [9.881, 6.154, 17.203], [2.85, 9.336, 24.458], [8.1, 2.793, 24.086], [6.394, 1.473, 18.284], [4.599, 2.477, 18.365], [8.1, 4.051, 22.504], [6.354, 1.642, 24.514], [8.099, 8.043, 24.091], [9.848, 4.086, 24.461], [6.352, 0.206, 22.989], [2.667, 2.86, 20.334], [9.76, 3.387, 15.973], [1.316, 3.46, 15.33], [8.299, 9.46, 20.294], [6.298, 5.049, 20.835], [1.1, 2.794, 24.094], [3.028, 5.311, 20.897], [2.851, 5.456, 22.994], [9.845, 9.336, 24.462], [7.555, 2.918, 17.795], [1.138, 5.617, 19.111], [4.745, 4.013, 16.133], [6.508, 6.13, 12.982], [7.309, 5.354, 15.822], [7.699, 8.633, 12.787], [8.563, 4.522, 17.063], [4.096, 4.828, 18.568], [10.281, 8.643, 16.376], [4.524, 6.006, 12.593], [8.119, 5.266, 18.913], [9.808, 5.397, 20.935], [8.375, 2.076, 11.684], [1.004, 7.046, 16.229], [7.95, 3.799, 20.393], [6.416, 6.342, 19.386], [9.079, 0.331, 15.892], [8.31, 0.778, 13.066], [9.92, 5.251, 11.544], [2.866, 9.777, 17.422], [8.827, 1.999, 14.648], [2.157, 0.308, 15.959], [6.01, 0.545, 16.521]]}, "structure_after_r2SCAN": {"cell_angstrom": [10.5, 10.5, 30.0], "elements": "O O O O O O O O O O Si O O Si O Si O Si Si Si O O Si O Si Si O O O O O O O O O Si Si Si Si O O O O Si Si Si Si O O O O O O Si O Si Si Si O Si Si O O O Si O O O O O O O O O Hf O O Hf O O O O Hf Hf O Hf Hf O O O O O O O Hf Hf Hf O O O Hf O O O O Hf O O O O O Hf Hf O O O O Hf O O O Hf Hf O O Hf Hf O O O Hf O Hf O O Hf Hf O Hf O Hf O O O O O O O Sn O O Sn O O Li Sn Sn Li O O O Sn Sn O O", "tags": "111111010110011001101100110001111110100000001100101011010100010101000000212212122222111121121111122112211112221212222211212122112222211111212211111111111111111111111", "positions_angstrom": [[1.712, 5.573, 15.488], [3.77, 9.667, 12.948], [9.207, 9.973, 11.09], [1.182, 0.545, 10.61], [0.974, 4.289, 13.398], [6.01, 10.321, 13.908], [4.453, 9.65, 7.244], [10.178, 9.446, 13.488], [8.537, 1.467, 6.796], [8.125, 7.01, 10.89], [3.594, 2.78, 12.987], [7.376, 3.233, 5.483], [0.946, 4.693, 7.484], [3.985, 3.829, 17.406], [5.726, 0.042, 11.086], [6.876, 3.673, 9.406], [5.668, 2.308, 7.008], [5.081, 0.148, 12.628], [1.35, 2.174, 10.811], [7.638, 4.477, 6.524], [7.622, 4.55, 10.503], [6.985, 2.111, 9.94], [7.037, 1.801, 6.268], [3.736, 7.984, 9.303], [5.892, 9.958, 15.496], [10.349, 10.274, 10.028], [4.227, 7.091, 6.896], [0.634, 2.072, 7.076], [2.06, 8.692, 7.378], [3.958, 7.226, 14.035], [4.565, 4.172, 13.104], [3.951, 5.892, 10.788], [1.905, 8.601, 14.75], [10.456, 2.697, 11.454], [6.51, 2.704, 20.164], [10.15, 5.696, 7.508], [7.078, 7.42, 12.043], [1.544, 3.213, 7.814], [5.978, 0.838, 9.655], [6.539, 0.26, 5.891], [0.088, 8.867, 9.21], [5.784, 6.479, 8.873], [7.687, 3.846, 8.022], [4.573, 2.698, 8.134], [3.45, 8.752, 14.294], [4.799, 7.036, 10.018], [0.469, 8.68, 7.628], [9.09, 5.178, 6.383], [5.648, 7.758, 11.228], [5.279, 3.87, 9.048], [4.75, 1.708, 12.687], [10.352, 9.984, 6.852], [2.622, 2.64, 11.685], [8.868, 9.86, 12.689], [9.738, 0.863, 8.983], [10.23, 3.99, 12.492], [5.798, 6.813, 7.266], [8.855, 5.65, 10.457], [4.536, 1.378, 9.089], [9.944, 0.983, 7.382], [3.575, 8.362, 7.714], [4.937, 7.606, 19.615], [6.461, 5.6, 6.437], [8.824, 3.559, 13.162], [6.073, 9.755, 7.107], [4.448, 10.256, 18.574], [9.519, 5.755, 9.001], [6.605, 8.215, 6.955], [3.15, 3.108, 7.473], [6.627, 10.364, 8.523], [1.504, 2.949, 9.401], [10.481, 7.232, 7.111], [4.643, 1.472, 22.74], [4.35, 9.297, 15.577], [1.141, 8.194, 24.129], [1.138, 9.447, 22.546], [9.846, 0.293, 20.907], [6.39, 5.609, 23.029], [6.397, 10.212, 20.791], [1.143, 6.722, 22.742], [6.389, 4.234, 24.499], [8.137, 9.449, 22.546], [9.89, 5.611, 23.029], [4.642, 2.942, 24.131], [2.932, 2.647, 14.394], [1.123, 4.125, 20.438], [8.452, 9.41, 17.083], [8.005, 0.22, 18.604], [8.14, 6.725, 22.739], [6.985, 2.681, 14.857], [0.355, 1.743, 14.434], [1.144, 4.196, 22.549], [8.244, 8.165, 18.769], [9.885, 3.208, 20.048], [9.821, 6.697, 19.311], [1.162, 9.827, 20.434], [4.504, 9.412, 20.408], [2.892, 1.794, 24.557], [2.89, 4.235, 24.508], [10.158, 8.353, 20.333], [0.497, 10.336, 15.109], [9.886, 1.796, 24.556], [2.892, 7.046, 24.557], [2.942, 0.209, 20.967], [2.468, 3.492, 17.045], [6.232, 4.385, 14.752], [2.51, 7.83, 17.505], [6.39, 9.486, 24.505], [8.141, 1.477, 22.731], [4.641, 6.724, 22.738], [2.575, 8.327, 20.304], [9.888, 0.36, 23.03], [4.572, 3.863, 20.356], [6.389, 7.043, 24.556], [9.89, 7.045, 24.555], [4.647, 9.448, 22.544], [4.638, 4.197, 22.548], [2.89, 0.36, 23.029], [1.258, 10.257, 18.543], [6.997, 8.842, 15.902], [1.14, 1.472, 22.746], [3.135, 6.735, 19.3], [4.642, 8.193, 24.129], [9.969, 6.284, 17.229], [2.891, 9.486, 24.498], [8.14, 2.944, 24.125], [6.5, 1.669, 18.263], [4.706, 2.678, 18.322], [8.141, 4.201, 22.543], [6.395, 1.792, 24.554], [8.14, 8.194, 24.13], [9.889, 4.237, 24.501], [6.393, 0.357, 23.029], [2.764, 3.039, 20.319], [9.865, 3.523, 15.94], [1.39, 3.573, 15.301], [8.336, 9.625, 20.323], [6.362, 5.23, 20.862], [1.14, 2.945, 24.134], [3.099, 5.472, 20.919], [2.891, 5.607, 23.034], [9.886, 9.487, 24.502], [7.644, 3.025, 17.6], [1.186, 5.784, 19.185], [4.855, 4.263, 16.107], [6.472, 6.181, 12.982], [7.495, 5.461, 15.707], [7.712, 8.672, 12.789], [8.674, 4.664, 17.037], [4.174, 5.026, 18.567], [10.308, 8.773, 16.404], [4.462, 6.059, 12.638], [8.185, 5.372, 18.876], [9.762, 5.552, 20.954], [8.425, 2.146, 11.733], [1.049, 7.18, 16.235], [8.063, 4.018, 20.456], [6.47, 6.532, 19.386], [9.126, 0.462, 15.91], [8.354, 0.838, 13.078], [9.977, 5.272, 11.511], [2.873, 9.926, 17.478], [8.863, 2.104, 14.67], [2.182, 0.427, 15.988], [6.079, 0.662, 16.526]]}, "run_times": ["melt and quench of 2 cells with the learned potential PET-MAD, 64 runs (165 atoms): 2,043 to 7,352 s each on 4 vCPUs (AMD EPYC, Intel Xeon).", "r²SCAN relaxation, 126 runs (165 atoms): 115 to 735 s each on 16 vCPUs (AMD EPYC, Intel Xeon).", "HSE06 single point, 3 runs (165 atoms): 440 to 572 s each on 16 vCPUs (AMD EPYC)."]}